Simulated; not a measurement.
{"material": "NbCrN on 3C-SiC(001)", "family": "contacts to silicon carbide", "design": {"semiconductor": "3C-SiC", "face": "(001)", "contact": "NbCrN"}, "name": "NbCrN on 3C-SiC(001)", "semiconductor": "3C-SiC", "semiconductor_face": "(001)", "contact": "NbCrN", "contact_structure": "relaxed from COD 1528599", "contact_space_group": "P4/nmm", "spin": "none, so any magnetic order is left out", "terminating_element": null, "segregated_element": null, "method": "Periodic cells of alternating semiconductor and contact, each with two interfaces and its own orientation of the contact, which takes the strain. The learned potential PET-MAD chose each cell's endings and arrangement. Our DFT code then relaxed all but the semiconductor's middle in r²SCAN (PAW, 480 eV). A barrier joins r²SCAN's Fermi level to the bulk's HSE06 band edges through the electrostatic potential in that middle, with spin–orbit coupling in the valence edge. It and the interface energy are means of the cell's two interfaces. The interface energy is against the bulk semiconductor and the strained contact, whose strain energy is the learned potential's, at the chemical potentials given, which are in the middle of any range that is left free, and against the pure element for any added atoms. That with no reservoir has each cell at the potentials that favour it least, of those that the two crystals allow. A relaxation has settled once its forces are under 0.12 eV/Å and the next step promises under 0.03 eV, or once they are under 0.35 eV/Å and two steps have gained under 0.03 eV.", "check_against_measurements": {"summary": "This method failed its comparison with measurements on such contacts. Against 8 published barriers of cleanly laid or reacted contacts on bare 6H-SiC, it was 0.39 eV off (root mean square), and 0.18 eV too high on average. Seven more, on oxygen-covered 3C-SiC, were 0.71 eV too low. Over all 15, the difference between two contacts was 0.51 eV off, which is worse than the 0.41 eV of predicting none, and had the right sign in only 12 of 23 pairs that differ by 0.2 eV or more. Most compounds, and interface energies, are unchecked. The calculated gaps are 0.11 to 0.14 eV under the measured ones in Hara's thesis (Kyoto University). So these values are this method's, and aren't known to be a real contact's.", "properties": {}}, "notes": ["with one cell, the barrier is that of the arrangement found, and another search could give a different one", "every interface is clean and at 0 K; the search lets the outer 3 to 4 Å of each crystal mix, which for a reactive metal can take up most or all of the contact, as that may be only 11 Å thick", "the search is short and can miss the lowest arrangement, and the barriers have no image lowering or band bending", "the k-mesh is shifted to leave out the zone's centre, so states at a band's very edge aren't sampled; a negative barrier means that the Fermi level lies in the band, and its size is rough", "VASP supplied the band edges' small steps from the k-mesh to the true extrema, and the spin–orbit shift"], "caution": "Some of these results are doubtful; see the notes after them.", "electron_barrier_eV": 0.4, "hole_barrier_eV": 1.82, "hse06_band_gap_eV": 2.22, "interface_energy_J_per_m2": 0.54, "interface_energy_with_no_reservoir_J_per_m2": 3.3, "values_are": "means over the cells", "cells_without_a_result": 0, "barrier_standard_error_eV": 0.52, "barrier_standard_error_is": "from the difference between a cell's two interfaces", "chemical_potentials_against_the_elements_eV": {"Si": -0.36, "C": -0.36, "Nb": -0.89, "Cr": -0.89, "N": -0.89}, "cells": [{"contact_face": "(001)", "contact_strains_percent": [2.3, 2.3], "area_angstrom2": 37.9, "formula": "C36Cr9N19Nb16Si40", "electron_barrier_eV": 0.4, "hole_barrier_eV": 1.82, "interface_energy_J_per_m2": 0.54, "rough_electron_barriers_at_the_semiconductors_upper_and_lower_faces_from_the_field_in_its_middle_eV": [-0.11, 0.92], "k_mesh": [4, 4, 1], "largest_force_eV_per_angstrom": 0.056, "relaxation_settled": true, "thickest_mixed_layer_angstrom": 0.0, "contact_atoms": 44, "contact_atoms_over_3.6_angstrom_from_the_semiconductors": 26, "structure_from_the_learned_potential": {"lattice_angstrom": [[6.157, 0.0, 0.0], [0.0, 6.157, 0.0], [1.474, 3.071, 34.657]], "species": ["Nb", "Nb", "Nb", "Nb", "N", "N", "N", "N", "N", "N", "N", "N", "Nb", "Nb", "Nb", "Nb", "N", "N", "Si", "Si", "Si", "Si", "C", "C", "C", "C", "Si", "Si", "Si", "Si", "C", "C", "C", "C", "Si", "Si", "Si", "Si", "C", "C", "C", "C", "Si", "Si", "Si", "Si", "C", "C", "C", "C", "Si", "Si", "Si", "Si", "C", "C", "C", "C", "Si", "Si", "Si", "Si", "C", "C", "C", "C", "Si", "Si", "Si", "Si", "C", "C", "C", "C", "Si", "Si", "Si", "Si", "C", "C", "C", "C", "Si", "Si", "Si", "Si", "C", "C", "C", "C", "Si", "Si", "Si", "Si", "Cr", "N", "Nb", "Nb", "Nb", "Nb", "N", "N", "N", "N", "N", "N", "N", "N", "Nb", "Nb", "Nb", "Nb", "Cr", "Cr", "Cr", "Cr", "Cr", "Cr", "Cr", "Cr"], "cartesian_positions_angstrom": [[4.652, 6.159, -15.478], [4.652, 3.079, -15.478], [1.518, 6.16, -15.473], [1.518, 3.08, -15.474], [3.085, 1.54, -15.286], [3.085, 4.618, -15.287], [0.007, 1.539, -15.246], [0.007, 4.618, -15.245], [4.64, 6.161, -13.234], [4.64, 3.083, -13.234], [1.532, 0.007, -13.233], [1.532, 3.085, -13.233], [3.087, 4.623, -13.01], [3.088, 1.544, -13.009], [0.002, 1.543, -12.774], [0.002, 4.622, -12.774], [3.076, 1.544, -11.093], [3.076, 4.622, -11.093], [4.679, 1.544, -10.377], [4.679, 4.622, -10.377], [1.479, 1.544, -10.371], [1.479, 4.623, -10.371], [4.652, 3.083, -9.265], [4.652, 0.005, -9.265], [1.503, 6.162, -9.262], [1.503, 3.084, -9.262], [3.079, 0.004, -8.197], [3.079, 3.083, -8.196], [6.156, 3.083, -8.147], [6.156, 0.004, -8.146], [3.078, 4.622, -7.097], [3.078, 1.543, -7.097], [6.156, 4.621, -7.062], [6.155, 1.543, -7.062], [1.544, 1.542, -5.992], [4.612, 1.542, -5.991], [1.544, 4.62, -5.991], [4.612, 4.62, -5.991], [1.542, 0.002, -4.9], [1.542, 3.08, -4.9], [4.614, 0.002, -4.899], [4.614, 3.08, -4.899], [3.079, 3.079, -3.81], [3.079, 0.0, -3.81], [6.157, 3.079, -3.81], [6.157, 0.0, -3.81], [3.079, 4.618, -2.721], [3.079, 1.539, -2.721], [6.157, 4.618, -2.721], [6.157, 1.539, -2.721], [4.618, 1.539, -1.633], [4.618, 4.618, -1.633], [1.539, 1.539, -1.633], [1.539, 4.618, -1.633], [4.618, 3.079, -0.544], [4.618, 0.0, -0.544], [1.539, 3.079, -0.544], [1.539, 0.0, -0.544], [0.0, 0.0, 0.544], [0.0, 3.079, 0.544], [3.079, 0.0, 0.544], [3.079, 3.079, 0.544], [0.0, 1.539, 1.633], [0.0, 4.618, 1.633], [3.079, 1.539, 1.633], [3.079, 4.618, 1.633], [1.539, 4.618, 2.721], [1.539, 1.539, 2.721], [4.618, 4.618, 2.721], [4.618, 1.539, 2.721], [1.539, 0.0, 3.81], [1.539, 3.079, 3.81], [4.618, 0.0, 3.81], [4.618, 3.079, 3.81], [3.075, 3.078, 4.892], [3.075, -0.003, 4.892], [6.161, 3.075, 4.896], [6.161, -0.001, 4.896], [3.076, 1.537, 5.982], [6.158, 1.537, 5.996], [0.016, 4.616, 5.997], [3.071, 4.616, 5.998], [4.621, 4.614, 7.049], [1.55, 1.536, 7.057], [4.604, 1.535, 7.067], [1.547, 4.614, 7.106], [4.612, -0.0, 8.143], [4.61, 3.071, 8.142], [1.543, 0.027, 8.189], [1.542, 3.044, 8.189], [6.114, 3.14, 9.222], [6.115, 6.087, 9.224], [3.115, 5.933, 9.28], [3.114, 3.297, 9.281], [1.546, 1.531, 10.125], [6.059, 4.612, 10.137], [6.099, 3.175, 11.84], [6.101, 6.048, 11.84], [3.026, 0.021, 11.926], [3.031, 3.045, 11.926], [1.421, 1.533, 12.103], [4.588, 1.532, 12.169], [1.56, 4.611, 12.263], [4.492, 4.611, 12.263], [3.014, 0.028, 14.188], [3.015, 3.038, 14.188], [6.103, -0.022, 14.144], [6.103, 3.088, 14.145], [4.538, 4.612, 14.44], [4.584, 1.534, 14.392], [1.504, 4.613, 14.426], [1.452, 1.534, 14.44], [3.023, 0.003, 16.187], [3.023, 3.072, 16.188], [6.095, -0.001, 16.172], [6.095, 3.076, 16.173], [4.561, 4.614, 17.409], [4.559, 1.536, 17.406], [1.479, 4.614, 17.398], [1.482, 1.536, 17.4]]}, "structure_relaxed_in_r2scan": {"lattice_angstrom": [[6.157, 0.0, 0.0], [0.0, 6.157, 0.0], [1.442, 3.076, 34.592]], "species": ["Nb", "Nb", "Nb", "Nb", "N", "N", "N", "N", "N", "N", "N", "N", "Nb", "Nb", "Nb", "Nb", "N", "N", "Si", "Si", "Si", "Si", "C", "C", "C", "C", "Si", "Si", "Si", "Si", "C", "C", "C", "C", "Si", "Si", "Si", "Si", "C", "C", "C", "C", "Si", "Si", "Si", "Si", "C", "C", "C", "C", "Si", "Si", "Si", "Si", "C", "C", "C", "C", "Si", "Si", "Si", "Si", "C", "C", "C", "C", "Si", "Si", "Si", "Si", "C", "C", "C", "C", "Si", "Si", "Si", "Si", "C", "C", "C", "C", "Si", "Si", "Si", "Si", "C", "C", "C", "C", "Si", "Si", "Si", "Si", "Cr", "N", "Nb", "Nb", "Nb", "Nb", "N", "N", "N", "N", "N", "N", "N", "N", "Nb", "Nb", "Nb", "Nb", "Cr", "Cr", "Cr", "Cr", "Cr", "Cr", "Cr", "Cr"], "cartesian_positions_angstrom": [[4.667, 6.158, -15.422], [4.667, 3.078, -15.422], [1.5, 6.157, -15.416], [1.5, 3.079, -15.416], [3.084, 1.539, -15.248], [3.086, 4.618, -15.248], [0.005, 1.539, -15.216], [0.004, 4.618, -15.213], [4.648, 6.158, -13.174], [4.648, 3.078, -13.174], [1.52, -0.001, -13.174], [1.52, 3.079, -13.174], [3.086, 4.618, -12.982], [3.085, 1.539, -12.981], [0.002, 1.539, -12.628], [0.002, 4.618, -12.628], [3.078, 1.539, -11.088], [3.076, 4.618, -11.087], [4.681, 1.539, -10.362], [4.679, 4.617, -10.363], [1.476, 1.539, -10.361], [1.475, 4.617, -10.36], [4.65, 3.078, -9.252], [4.65, -0.0, -9.252], [1.506, 6.157, -9.25], [1.506, 3.078, -9.25], [3.078, -0.001, -8.192], [3.078, 3.078, -8.192], [6.156, 3.078, -8.146], [6.156, -0.001, -8.146], [3.079, 4.617, -7.09], [3.079, 1.538, -7.09], [6.157, 4.617, -7.059], [6.157, 1.539, -7.06], [1.544, 1.539, -5.99], [4.613, 1.539, -5.99], [1.544, 4.617, -5.99], [4.613, 4.617, -5.989], [1.542, -0.0, -4.895], [1.542, 3.078, -4.895], [4.615, -0.0, -4.895], [4.615, 3.078, -4.895], [3.079, 3.079, -3.81], [3.079, 0.0, -3.81], [6.157, 3.079, -3.81], [6.157, 0.0, -3.81], [3.079, 4.618, -2.721], [3.079, 1.539, -2.721], [6.157, 4.618, -2.721], [6.157, 1.539, -2.721], [4.618, 1.539, -1.633], [4.618, 4.618, -1.633], [1.539, 1.539, -1.633], [1.539, 4.618, -1.633], [4.618, 3.079, -0.544], [4.618, 0.0, -0.544], [1.539, 3.079, -0.544], [1.539, 0.0, -0.544], [0.0, 0.0, 0.544], [0.0, 3.079, 0.544], [3.079, 0.0, 0.544], [3.079, 3.079, 0.544], [0.0, 1.539, 1.633], [0.0, 4.618, 1.633], [3.079, 1.539, 1.633], [3.079, 4.618, 1.633], [1.539, 4.618, 2.721], [1.539, 1.539, 2.721], [4.618, 4.618, 2.721], [4.618, 1.539, 2.721], [1.539, 0.0, 3.81], [1.539, 3.079, 3.81], [4.618, 0.0, 3.81], [4.618, 3.079, 3.81], [3.075, 3.078, 4.897], [3.075, 0.001, 4.897], [6.161, 3.077, 4.898], [6.161, 0.003, 4.898], [3.075, 1.54, 5.991], [6.154, 1.54, 5.998], [0.013, 4.618, 5.994], [3.069, 4.618, 6.002], [4.624, 4.619, 7.058], [1.544, 1.541, 7.072], [4.605, 1.54, 7.084], [1.538, 4.619, 7.109], [4.612, 0.001, 8.152], [4.612, 3.079, 8.151], [1.538, 0.02, 8.203], [1.538, 3.061, 8.203], [6.112, 3.144, 9.248], [6.112, 6.092, 9.249], [3.115, 5.952, 9.289], [3.116, 3.286, 9.29], [1.496, 1.538, 10.135], [6.054, 4.618, 10.187], [6.051, 3.181, 11.862], [6.05, 6.052, 11.862], [2.972, 0.02, 11.904], [2.972, 3.054, 11.904], [1.392, 1.537, 12.104], [4.519, 1.538, 12.162], [1.504, 4.616, 12.25], [4.45, 4.616, 12.276], [2.981, 0.0, 14.216], [2.981, 3.074, 14.216], [6.067, -0.014, 14.162], [6.067, 3.088, 14.162], [4.517, 4.616, 14.461], [4.536, 1.537, 14.389], [1.462, 4.616, 14.455], [1.428, 1.537, 14.415], [2.99, 0.011, 16.205], [2.99, 3.064, 16.205], [6.06, 0.007, 16.189], [6.06, 3.068, 16.188], [4.524, 4.616, 17.389], [4.532, 1.537, 17.387], [1.444, 4.616, 17.366], [1.451, 1.537, 17.363]]}}], "notes_on_the_results": {"notes": ["at electron barriers under 0.02 eV the Fermi level is inside r²SCAN's own conduction band, whose electrons may hold the barrier up", "the search could add or remove atoms at the chemical potentials given, as if from a reservoir, and the interface energy includes what that gained; had the two crystals been their only source, with pure elements left over, the same cells would give 3.30 J/m², or less if those elements reacted in turn"]}, "run_times": ["structure search with the learned potential PET-MAD, 2 runs (120 to 178 atoms): 1,005 to 1,028 s each on 16 vCPUs (AMD EPYC).", "r²SCAN relaxation in our DFT code (120 atoms): 107 s on 16 vCPUs (AMD EPYC).", "r²SCAN single point in our DFT code (120 atoms): 383 s on 16 vCPUs (Intel Xeon)."]}